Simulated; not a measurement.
{"formula": "SrEuCu2S2F2", "space_group": "P4mm", "property": "relaxed structure and formation energy", "method": {"name": "r²SCAN", "program": "dft", "known_error": "On compounds other than oxides and halides in our tests, it missed measured formation enthalpies by 0.06 eV per atom and volumes by 1.6% on average. Its competing phases and elements may have used any of our builds. Put on one zero, their energies agreed within 0.13 meV per atom in nine of ten, but about one magnetic run in fifty ended in another state."}, "notes": ["A learned potential took the relaxation's first steps, and DFT finished it. No distortion of lower symmetry was looked for, except any that an order of spins or orbitals brings, so the crystal may be unstable against one.", "The hull is built from a list of measured and predicted phases of these elements, in the same method. Most of those were relaxed by a learned potential and then loosely by DFT, which in a few left the potential's cell as it was.", "In our tests the cohesive energies of 22 transition metals missed by 0.4 eV per atom on average, and a compound carries its elements' errors in proportion.", "A label such as S1 counts that element's sites, in the structure's order.", "Our list of phases has no other structure of this formula, so none was compared.", "r²SCAN can make the volume of a compound of divalent Eu 5% too small.", "r²SCAN can choose the wrong magnetic order, or give one to a crystal that really has none."], "caution": "Some of these results are doubtful; see the notes after them.", "values": {"formation_energy_eV_per_atom": -2.281, "energy_above_hull_meV_per_atom": 38, "cohesive_energy_eV_per_atom": 4.71, "band_gap_eV": 0.43, "gap_is_direct": false, "least_direct_gap_eV": 0.5, "density_g_per_cm3": 5.88, "volume_Å3_per_atom": 16.55, "magnetic_order": "ferromagnetic", "kind_of_order_is_decided_in_this_method": false, "net_moment_μB_per_formula_unit": 7.0, "dimensions_of_bonding": 3, "is_polar": true, "nearest_neighbours_Å": {"Cu–S": 2.4, "Sr–F": 2.45, "Eu–F": 2.47}, "neighbours": {"Sr": "4 F at 2.45 Å and 4 S at 3.14 Å", "Eu": "4 F at 2.47 Å, 4 S at 3.09 Å and 4 Cu at 3.40 Å", "Cu": "4 S (2 at 2.40 and 2 at 2.41 Å), 4 Cu at 2.77 Å and 2 Eu at 3.40 Å [CuS₄ tetrahedron]", "S1": "4 Cu at 2.40 Å and 4 Eu at 3.09 Å", "S2": "4 Cu at 2.41 Å and 4 Sr at 3.14 Å", "F": "2 Sr at 2.45 Å and 2 Eu at 2.47 Å"}, "shortest_distances_of_other_pairs_Å": {"Sr–Cu": 3.49, "Sr–Sr": 3.92, "Eu–Eu": 3.92}, "lowest_mixture_of_other_formulas": [{"formula": "SrF2", "space_group": "Fm-3m", "share_of_atoms": 0.375, "formation_energy_eV_per_atom": -4.24, "structure_is_from": "the Materials Project"}, {"formula": "Eu2CuS3", "space_group": "Pnma", "share_of_atoms": 0.375, "formation_energy_eV_per_atom": -1.831, "structure_is_by_analogy": true}, {"formula": "Cu3S2", "space_group": "P-42_1m", "share_of_atoms": 0.156, "formation_energy_eV_per_atom": -0.267, "structure_is_by_analogy": true}, {"formula": "Cu", "share_of_atoms": 0.094}], "energy_above_that_mixture_meV_per_atom": 38}, "structure": {"cell": {"a": 3.916, "c": 8.632}, "sites": [["Sr", "1a", 0, 0, 0], ["Eu", "1b", 0.5, 0.5, 0.3441], ["Cu", "2c", 0.5, 0, 0.6655], ["S", "1a", 0, 0, 0.5039], ["S", "1b", 0.5, 0.5, 0.8285], ["F", "2c", 0.5, 0, 0.1704]], "relaxed_in": "r²SCAN", "before_relaxation": {"source": "a calculated one from the Open Quantum Materials Database", "space_group": "P4mm", "cell": {"a": 3.887, "c": 8.45}, "sites": [["Sr", "1a", 0, 0, 0], ["Eu", "1b", 0.5, 0.5, 0.338], ["Cu", "2c", 0.5, 0, 0.6627], ["S", "1a", 0, 0, 0.5007], ["S", "1b", 0.5, 0.5, 0.835], ["F", "2c", 0.5, 0, 0.1798]]}}, "notes_on_the_results": {"notes": ["Through its 4 S and 4 F, Sr shares faces with 4 Sr, edges with 4 Eu and 4 Cu, and corners with 4 Sr and 8 Cu. Through its 4 S and 4 F, Eu shares faces with 4 Eu, edges with 4 Sr and 4 Cu, and corners with 4 Eu and 8 Cu. Through its 4 S, Cu shares edges with 2 Sr, 2 Eu and 4 Cu, and corners with 4 Sr, 4 Eu and 4 Cu (Cu–S–Cu 109°).", "The formation energy is relative to fcc Sr (ferromagnetic in r²SCAN, unlike the real metal; the moments lower that metal by about 8 meV per Sr atom), distorted bcc Eu (antiferromagnetic in r²SCAN), fcc Cu, orthorhombic S₈ and F₂ molecules.", "The magnetic order is undecided, since the lowest states are too close to rank with confidence.", "The gap depends on the order: in r²SCAN and on the same k-points, another state, with opposed spins and no net moment, has a gap that is 0.08 eV wider.", "The band gap is indirect, from A to Γ. Both edges of the gap belong to the majority spin. The least direct gap within one spin lies at Γ. r²SCAN puts europium's filled 4f states too high, so the real gap may be much wider than r²SCAN's."]}, "run_times": {"relaxation_and_ground_state": ["The learned potential PET-OMat, first guess at the structure, which DFT may not use (8 atoms): 12 s on 4 vCPUs (AMD EPYC).", "r²SCAN single point, 13 runs (spin-polarised): from 17 s (8 atoms, 100 k-points, light settings) to 60 s (8 atoms, 512 k-points) on 4 vCPUs (Intel Xeon), summing to 7.7 min.", "r²SCAN single point (16 atoms, 196 k-points, spin-polarised): 12 s on 16 vCPUs (AMD EPYC).", "r²SCAN relaxation (8 atoms, 144 k-points, spin-polarised, 5 steps): 67 s on 4 vCPUs (Intel Xeon).", "r²SCAN single point with band energies (8 atoms, 392 k-points, bands at 94 k-points, spin-polarised): 15 s on 16 vCPUs (AMD EPYC).", "r²SCAN single point with band energies (8 atoms, 392 k-points, bands at 6 k-points, spin-polarised): 36 s on 4 vCPUs (Intel Xeon).", "Together these used 46 vCPU-minutes."]}}